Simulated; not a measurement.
{"formula": "LaSnGe2", "space_group": "P4/mmm", "property": "orbital make-up of the electronic states", "method": {"name": "r²SCAN, with Löwdin's projections of the states", "program": "our DFT code", "known_error": "In our tests on 61 crystals, our DFT code and VASP agreed within 0.05 eV on a centre and 1 point on a share nine times in ten, but another choice of orbitals often changes a share by 10 to 60% of itself, and typically moves a centre by 0.1 eV, or by 0.3 for an early metal's d and 0.7 for a metal's p."}, "notes": ["Our DFT code projects the states on free atoms' orbitals, made orthogonal by Löwdin's method, and our own script averages over energy, so counts and shares are approximate.", "A shell's centre is the mean energy of the middle 80% of its filled states, over all its element's atoms, and its marks are the means around their 10% and 90% points. Its count includes its share of the bonds, so a formally empty shell has one too.", "Energies are from the Fermi level, and states are counted down to −12 eV, or −17 for La 5d, Sn 5s, Sn 5p, Ge 4s and Ge 4p. A shell may have gaps between its marks, so its centre is a mean and needn't be a level. Weight in a distant band can pull a mark far out, and the centre too.", "Densities of states are of both spins, and are converged to about 5%, except beside narrow peaks and in dips. Those at the Fermi level are averaged over about 0.1 eV, so beside a steep edge they take in its tail.", "The rest of the states lies in shells that aren't named, such as most elements' outer s, or in no orbital, as between the atoms. Most metals' empty p shells aren't projected on, so their neighbours' counts and shares take in part of that weight.", "The d shell of La is wide enough to take in part of the neighbours' states, so its weight in the filled states and at the Fermi level can be too high.", "The f shell of La is empty in the free atom, so its count is mixed in from other states, and its weight in the filled states and at the Fermi level depends much on the projection.", "These states are calculated without spin–orbit coupling, which would split Sn 5p.", "The remaining notes are on the crystal's structure and ground state.", "r²SCAN puts grey tin, the reference for Sn, about 0.1 eV per atom too far below white tin, the metal (against the real difference in Mehl et al., arXiv:2010.07168). So a metal's formation energy can be about 0.1 eV too high for each Sn atom, as our fit to measured intermetallics also finds, with a wide scatter. That changes its energy above the hull only where elemental Sn is a competing phase."], "values": {"filled_shells": {"La 5d": {"electrons_per_atom": 2.4, "centre_eV": -3.23, "lower_mark_eV": -8.3, "upper_mark_eV": -0.8}, "La 4f": {"electrons_per_atom": 0.2, "centre_eV": -1.32, "lower_mark_eV": -5.1, "upper_mark_eV": -0.1}, "Sn 5s": {"electrons_per_atom": 1.4, "centre_eV": -7.06, "lower_mark_eV": -9.8, "upper_mark_eV": -3.0}, "Sn 5p": {"electrons_per_atom": 2.3, "centre_eV": -2.97, "lower_mark_eV": -8.4, "upper_mark_eV": -0.7}, "Ge 4s": {"electrons_per_atom": 1.5, "centre_eV": -7.97, "lower_mark_eV": -9.9, "upper_mark_eV": -3.5}, "Ge 4p": {"electrons_per_atom": 2.4, "centre_eV": -2.56, "lower_mark_eV": -6.7, "upper_mark_eV": -0.6}}, "states_at_the_fermi_level_per_eV_per_atom": 0.55, "mean_states_per_eV_per_atom_in_ranges_from_the_fermi_level": {"−1.5 to 0 eV": 0.46, "−0.3 to 0 eV": 0.55, "0 to 0.3 eV": 0.55, "0 to 1.5 eV": 0.55}, "shares_at_the_fermi_level_percent": {"Ge 4p": 45, "Sn 5p": 18, "La 5d": 15, "La 4f": 9, "Ge 4s": 6, "Sn 5s": 3, "the rest": 4}, "states_at_the_fermi_level_per_eV_per_atom_of_its_element": {"La 5d": 0.34, "La 4f": 0.2, "Sn 5s": 0.071, "Sn 5p": 0.39, "Ge 4s": 0.065, "Ge 4p": 0.5}}, "structure": {"cell": {"a": 4.688, "c": 4.328}, "sites": [["La", "1a", 0, 0, 0], ["Sn", "1c", 0.5, 0.5, 0], ["Ge", "2e", 0, 0.5, 0.5]], "relaxed_in": "r²SCAN", "starting_structure": "a calculated one from the Alexandria database"}, "ground_state": {"method": "r²SCAN", "program": "our DFT code", "energy_above_hull_meV_per_atom": 138, "magnetic_order": "none"}, "notes_on_the_results": {"notes": ["Within 1.5 eV of the Fermi level the density of states, per eV and atom and averaged over about 0.1 eV, is highest (0.71) at +0.65 eV. Within 1.5 eV of the Fermi level it is lowest (0.31) at −0.65 eV."]}, "run_times": {"this_property": ["Our DFT code, r²SCAN single point with density of states (4 atoms, 8×8×8 k-mesh, 2,940-point k-mesh for the density of states): 22 s on 4 vCPUs (AMD EPYC)."]}}